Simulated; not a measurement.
{"formula": "Ba2V3O9", "space_group": "P2_1", "property": "infrared spectrum", "method": {"name": "PBEsol+U (U = 2.4 eV on V), from the harmonic vibrations at Γ and the Born charges", "program": "dft", "known_error": "In our tests of r²SCAN on 200 measured infrared and Raman lines of 41 crystals, half of the frequencies were within 1.6% and nine in ten within 7%, soft ones worst, but no intensity was compared with a measurement; none of those tests was in PBEsol+U."}, "notes": ["By symmetry, the optical modes are 41A + 40B, seen in both Raman and infrared spectra.", "The lines are at their harmonic, transverse frequencies. Stability away from Γ wasn't calculated. Only some are described one by one, mostly the strongest. Intensities are areas, averaged over directions and for a mole of the formula as it's written. A relative one has the largest as 100. Brackets give the direction of the field that is absorbed. Only the main shares of the kinetic energy are given. A line with no motion named may still stretch bonds.", "The remaining notes are on the crystal's structure and ground state.", "r²SCAN+U can choose the wrong magnetic order, or give one to a crystal that really has none.", "A U can give moments to a compound with one d electron that really has none, as it does the metal SrVO₃, and VO₂, whose ions really pair."], "caution": "Some of these results are doubtful; see the notes after them.", "values": {"infrared_active_lines": 81, "strongest_line_cm-1": 691, "its_intensity_km_per_mol": 1356, "total_intensity_km_per_mol": 11502, "highest_polar_longitudinal_frequency_cm-1": 953, "lines": [{"frequency_cm-1": 49, "symmetry": "A (∥ b)", "relative_intensity": 0, "raman_active": true, "kinetic_energy": "Ba 61%, O 26%"}, {"frequency_cm-1": 467, "symmetry": "B (⊥ b)", "relative_intensity": 41, "raman_active": true, "kinetic_energy": "O 70%, V 30%", "motion": "stretches V–O"}, {"frequency_cm-1": 691, "symmetry": "B (⊥ b)", "relative_intensity": 100, "raman_active": true, "kinetic_energy": "O 79%, V 21%", "motion": "stretches V–O"}, {"frequency_cm-1": 703, "symmetry": "A (∥ b)", "relative_intensity": 84, "raman_active": true, "kinetic_energy": "O 71%, V 29%", "motion": "stretches V–O"}, {"frequency_cm-1": 761, "symmetry": "B (⊥ b)", "relative_intensity": 72, "raman_active": true, "kinetic_energy": "O 77%, V 23%", "motion": "stretches V–O"}, {"frequency_cm-1": 826, "symmetry": "A (∥ b)", "relative_intensity": 42, "raman_active": true, "kinetic_energy": "O 82%, V 18%", "motion": "stretches V–O"}, {"frequency_cm-1": 854, "symmetry": "B (⊥ b)", "relative_intensity": 50, "raman_active": true, "kinetic_energy": "O 71%, V 29%", "motion": "stretches V–O"}, {"frequency_cm-1": 882, "symmetry": "B (⊥ b)", "relative_intensity": 35, "raman_active": true, "kinetic_energy": "O 82%, V 18%", "motion": "stretches V–O"}, {"frequency_cm-1": 894, "symmetry": "B (⊥ b)", "relative_intensity": 36, "raman_active": true, "kinetic_energy": "O 74%, V 26%", "motion": "stretches V–O"}, {"frequency_cm-1": 913, "symmetry": "A (∥ b)", "relative_intensity": 0, "raman_active": true, "kinetic_energy": "O 77%, V 23%", "motion": "stretches V–O"}], "all_absorbing_lines_cm-1": [49, 56, 58, 59, 71, 75, 78, 92, 94, 96, 105, 107, 113, 115, 118, 123, 132, 135, 136, 145, 150, 155, 156, 167, 176, 179, 192, 197, 204, 210, 222, 235, 236, 238, 239, 250, 256, 269, 271, 275, 278, 294, 319, 323, 336, 338, 346, 347, 357, 363, 367, 368, 390, 391, 405, 406, 425, 426, 428, 431, 449, 467, 504, 691, 703, 711, 732, 761, 763, 826, 827, 832, 854, 860, 875, 882, 891, 894, 903, 904, 913], "their_relative_intensities": [0, 0, 1, 1, 5, 0, 1, 4, 5, 0, 1, 10, 0, 3, 1, 0, 4, 1, 2, 2, 0, 8, 10, 5, 0, 1, 0, 13, 3, 11, 1, 14, 0, 3, 1, 1, 0, 2, 7, 4, 16, 0, 3, 6, 3, 3, 9, 0, 0, 0, 12, 1, 0, 10, 18, 3, 2, 9, 2, 12, 2, 41, 1, 100, 84, 11, 21, 72, 34, 42, 33, 12, 50, 1, 1, 35, 10, 36, 2, 30, 0]}, "structure": {"cell": {"a": 8.341, "b": 5.884, "c": 9.365, "beta": 114.53}, "sites": [["Ba", "2a", 0.2041, 0, 0.0904], ["Ba", "2a", 0.2041, 0.5313, 0.7327], ["V", "2a", 0.0832, 0.5011, 0.309], ["V", "2a", 0.486, 0.506, 0.1828], ["V", "2a", 0.4772, 0.2287, 0.4909], ["O", "2a", 0.0093, 0.7383, 0.2004], ["O", "2a", 0.0178, 0.2816, 0.1811], ["O", "2a", 0.0169, 0.9645, 0.5716], ["O", "2a", 0.2767, 0.5127, 0.049], ["O", "2a", 0.3223, 0.5054, 0.4252], ["O", "2a", 0.3397, 0.0112, 0.4253], ["O", "2a", 0.3792, 0.99, 0.9078], ["O", "2a", 0.4821, 0.7604, 0.702], ["O", "2a", 0.474, 0.2535, 0.7019]], "relaxed_in": "r²SCAN+U (U = 1 eV on V)", "starting_structure": "a measured one from the Crystallography Open Database"}, "ground_state": {"method": "r²SCAN+U", "program": "dft", "energy_above_hull_meV_per_atom": 0, "magnetic_order": "antiferromagnetic"}, "notes_on_the_results": {"notes": ["Perturbation theory here doesn't take r²SCAN+U with spin, so the crystal was relaxed again in PBEsol+U, with a U of 2.4 eV on V. These results are for that crystal, and the structure that is given is the one from which it began. The new cell is 1.7% smaller, and its gap on the k-mesh is 1.56 eV.", "The second strongest line, at 703 cm⁻¹, is 84% as strong as the strongest, so a small error could make them change places.", "The Born charges, as means over directions and each element's atoms, are 2.99 for Ba, 3.85 for V and −1.95 for O.", "The remaining notes are on the crystal's structure and ground state.", "In rougher runs, whose k-points may differ, another magnetic order has nearly the lowest one's energy, and a gap in r²SCAN+U that is about 0.4 eV narrower."]}, "run_times": {"this_property": ["PBEsol+U single point, 3 runs (28 atoms, spin-polarised): from 15 s (24 k-points) to 56 s (96 k-points) on 16 vCPUs (AMD EPYC), summing to 1.8 min.", "PBEsol+U search for the lowest filling of the orbitals (28 atoms, 9 k-points, spin-polarised, light settings): 48 s on 4 vCPUs (Intel Xeon).", "PBEsol+U relaxation (28 atoms, 24 k-points, spin-polarised, 11 steps): 5.7 min on 16 vCPUs (Intel Xeon).", "PBEsol+U single point with band energies, 2 runs (28 atoms, 96 k-points, spin-polarised): 2.9 min (bands at 93 k-points) and 3.2 min (bands at 111 k-points) on 16 vCPUs (Intel Xeon).", "PBEsol+U DFPT Γ-point phonons, permittivity and Born charges with their ground state (28 atoms, 48 k-points, 64-point k-mesh for the field's response in a reduced basis, spin-polarised): 3.1 h on 16 vCPUs (AMD EPYC).", "Together these used 54 vCPU-hours."]}}